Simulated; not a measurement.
{"formula": "Pr3GdAl4O12", "space_group": "R32", "property": "magnetic ground state among collinear orders", "method": {"name": "r²SCAN", "program": "our DFT code", "known_error": "On compounds whose moments are Gd's in our tests, it told rightly whether a magnet has a net moment or is an antiferromagnet in 74 of 88, and gave a net moment to 14 of the 68 antiferromagnets. Its competing phases and elements may have used any of our builds. Put on one zero, their energies agreed within 0.13 meV per atom in nine of ten, but about one magnetic run in fifty ended in another state."}, "notes": ["The moments are spins alone, and a site's is that within a sphere whose radius is about 0.4 of its atom's shortest bond.", "Pr is calculated as trivalent, with its 4f electrons held in the core, so their moment and levels are left out. Its PAW file is pslibrary's, regenerated with an added f projector that was set by agreement with VASP.", "Pr's filled 4f level can really lie above the anions' bands, and narrow the gap greatly.", "The gap in r²SCAN is usually too narrow, unless a real 4f level lies inside it."], "caution": "Some of these results are doubtful; see the notes after them.", "structure": {"cell": {"a": 5.339, "c": 25.867}, "sites": [["Pr", "3a", 0, 0, 0], ["Pr", "6c", 0, 0, 0.2498], ["Gd", "3b", 0, 0, 0.5], ["Al", "6c", 0, 0, 0.1253], ["Al", "6c", 0, 0, 0.3755], ["O", "9d", 0.4565, 0, 0], ["O", "9e", 0.4402, 0, 0.5], ["O", "18f", 0.0011, 0.546, 0.2493]], "relaxed_in": "r²SCAN", "starting_structure": "a guess, made by putting other elements into another crystal's structure, and relaxing or resizing it with learned potentials"}, "values": {"magnetic_order_without_the_4f_moments_of_Pr": "ferromagnetic", "kind_of_order_is_decided_in_this_method": false, "net_moment_without_the_4f_moments_of_Pr_μB_per_formula_unit": 7.0, "magnetisation_without_the_4f_moments_of_Pr_T": 0.38, "site_moments_without_the_4f_moments_of_Pr_μB": {"Gd": 6.89}, "list_of_orders": [{"order": "spins opposed in none of the Gd–Gd pairs at 5.34 Å and all at 9.16 Å", "energy_meV_per_magnetic_atom": 0.0}, {"order": "parallel spins", "energy_meV_per_magnetic_atom": 0}, {"order": "spins opposed in 2/3 of the Gd–Gd pairs at 5.34 Å and 1/3 at 9.16 Å", "energy_meV_per_magnetic_atom": 0.2}, {"order": "spins opposed in 2/3 of the Gd–Gd pairs at 5.34 Å and 2/3 at 9.16 Å", "energy_meV_per_magnetic_atom": 0.2}]}, "ground_state": {"method": "r²SCAN", "program": "our DFT code", "energy_above_hull_meV_per_atom": 7}, "notes_on_the_results": {"notes": ["By their coarse meshes of k-points, the list's energies can be several meV off.", "The magnetic order is undecided, since the lowest states are too close to rank with confidence. One of them has opposed spins and no net moment, and the values are for another. The pairs that O bridges at over 140° are Gd–O–Gd at 5.34 Å (180°).", "This is the lowest state found from four collinear starts. The list's distances and energies, per Gd, are from rougher runs with fewer k-points, on the structure relaxed from parallel spins. With the full k-points, and relaxed only where that promised a gain, the best other state lies within 0.1 meV per Gd of it."]}}